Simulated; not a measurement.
{"formula": "Sr2Cu3Ga4Ge", "space_group": "P-4m2", "property": "Bader charges", "method": {"name": "r²SCAN, with Bader's analysis of the density", "program": "our DFT code", "known_error": "In our tests on over 100 crystals, our DFT code's and VASP's mean charges of an element differed by 0.01 e in the median, and by about 0.3 e at most, in perchlorates, where our DFT code's match a calculation with all the electrons."}, "notes": ["Sites are numbered by element in the order of the structure's list, and are given only where an element's atoms differ by 0.05 e or more.", "A Bader charge is not an oxidation state: in a salt it's usually smaller, and in an alloy it also counts how the atoms share the space.", "Our own script averages the atoms' charges, and gives any maximum of the density on a bond between two like atoms of a non-metal or metalloid to those atoms.", "Electrons between the atoms, as in an electride, count as an atom's unless the density has a maximum there."], "structure": {"cell": {"a": 4.248, "c": 10.589}, "sites": [["Sr", "2g", 0, 0.5, 0.2537], ["Cu", "1a", 0, 0, 0], ["Cu", "2g", 0, 0.5, 0.6257], ["Ga", "1c", 0.5, 0.5, 0.5], ["Ga", "1d", 0, 0, 0.5], ["Ga", "2g", 0, 0.5, 0.8608], ["Ge", "1b", 0.5, 0.5, 0]], "relaxed_in": "r²SCAN", "starting_structure": "a calculated one from the Alexandria database"}, "values": {"mean_charges_e": {"Sr": 1.36, "Cu": -0.49, "Ga": -0.18, "Ge": -0.55}, "charges_of_unlike_sites_e": {"Cu1": -0.3, "Cu2": -0.58, "Ga1": -0.14, "Ga2": -0.12, "Ga3": -0.23}, "mean_basin_volumes_Å3": {"Sr": 18.3, "Cu": 18.1, "Ga": 19.5, "Ge": 22.4}}, "ground_state": {"method": "r²SCAN", "program": "our DFT code", "energy_above_hull_meV_per_atom": 81, "magnetic_order": "none"}, "run_times": {"this_property": ["Our DFT code, r²SCAN single point with Bader charges (10 atoms, 432 k-points): 48 s on 4 vCPUs (AMD EPYC)."]}}